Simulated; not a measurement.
{"formula": "AgIn5Se4S4", "space_group": "P-42m", "property": "piezoelectric response", "method": {"name": "r²SCAN+rVV10, from the Berry phases and stresses of strained cells, the Born charges and the vibrations at Γ, at 0 K, with the response to a field in r²SCAN", "program": "dft", "known_error": "In our tests of r²SCAN on three crystals like wurtzite, d₃₃ was 2 to 20% from the measured one, and a soft crystal's coefficients, or those whose electrons' and atoms' parts largely cancel, can be much further off."}, "notes": ["The coefficients are the independent ones of one domain, in Voigt's notation, with x along a and y in the plane of a and b. e is for a held strain, and d for a free crystal. Both change sign in the inverted crystal.", "The remaining notes are on the crystal's structure and ground state.", "r²SCAN+rVV10 puts Cu's and Ag's filled d levels too high, so such a compound's gap is typically 0.6 to 1.1 eV too narrow, and can close."], "structure": {"cell": {"a": 5.71, "c": 11.484}, "sites": [["Ag", "1a", 0, 0, 0], ["In", "1b", 0.5, 0.5, 0.5], ["In", "4m", 0, 0.5, 0.2566], ["Se", "4n", 0.2755, 0.2755, 0.1227], ["S", "4n", 0.2338, 0.2338, 0.6081]], "relaxed_in": "r²SCAN+rVV10", "starting_structure": "a calculated one, made by putting other elements into a structure from the Materials Project or the Crystallography Open Database and relaxing it with the learned potential PET-OMat"}, "values": {"largest_longitudinal_e_C_per_m2": 0.32, "largest_longitudinal_d_pC_per_N": 7.5, "largest_shear_d_pC_per_N": 14.1, "size_of_hydrostatic_d_pC_per_N": 0.0, "largest_longitudinal_g_mV_m_per_N": 77.5, "largest_thickness_coupling_k2_percent": 1.7, "largest_shear_thickness_coupling_k2_percent": 3.7, "largest_clamped_film_e31f_C_per_m2": 0.3, "largest_harvesting_figure_GPa": 1.1, "e_C_per_m2": {"e14": 0.26, "e36": 0.3}, "d_pC_per_N": {"d14": 14.1, "d36": 10.5}, "elastic_constants_GPa": {"C11": 50.3, "C12": 35.6, "C13": 26.0, "C33": 39.9, "C44": 18.4, "C66": 28.7}}, "ground_state": {"method": "r²SCAN+rVV10", "program": "dft", "energy_above_hull_meV_per_atom": 37, "magnetic_order": "none"}, "notes_on_the_results": {"notes": ["The longitudinal e is largest in size along (x, y, z) = (0.58, 0.58, 0.58), at +0.32 C/m². Of that, −0.60 comes from the electrons with the atoms held, and +0.92 from the atoms' shifts.", "A plate's most nearly longitudinal thickness vibration has a coupling k² of up to 1.7%, with the plate's normal along (x, y, z) = (0.53, 0.53, 0.66). Along it, the static permittivity with the cell held is 10.3, and the stiffness against stretching is 61 GPa. A shear thickness vibration's k² is up to 3.7%, with the normal along the lattice's [110]. Its motion is along (x, y, z) = (0.00, 0.00, 1.00), with an e of 0.26 C/m² in size and a stiffness at zero field of 18.4 GPa. The static permittivity along that normal is 10.9.", "In a film that its substrate holds in the plane, the transverse coefficient e₃₁,f, which is the charge on its faces for a stretch in the plane, is up to 0.30 C/m² in size, with the film's normal along c. With that normal, e₃₁,f is −0.30 C/m² for a stretch along (x, y, z) = (0.71, −0.71, 0.00), against +0.30 for one across that. Of the −0.30, +0.48 comes from the electrons with the atoms held, and −0.78 from the atoms' shifts. The harvesting figure e₃₁,f²/ε is up to 1.1 GPa, with the normal along c, where the film's relative permittivity is 9.6.", "In size, the largest longitudinal d is 7.5 pC/N, along (x, y, z) = (0.58, 0.58, 0.58). The largest voltage coefficient g of a plate with electrodes on its faces, which is d over the free crystal's permittivity, both along its normal, is 77.5 mV m/N, along (x, y, z) = (0.57, 0.57, 0.59). The largest shear coefficient of any cut is 14.1 pC/N in size, with the field along a, and the shear in the plane normal to the field. The crystal isn't polar, so an equal pressure on all sides gives no polarisation."]}, "run_times": {"this_property": ["r²SCAN+rVV10 finite-difference Γ-point phonons with their ground state (14 atoms, 64 k-points): 2.2 min on 16 vCPUs (Intel Xeon).", "r²SCAN DFPT permittivity and Born charges with their ground state (14 atoms, 64 k-points, 216-point k-mesh for the density and further k-points of its own for the field's response): 74 s on 16 vCPUs (AMD EPYC).", "r²SCAN+rVV10 single point with Berry-phase polarisation, 5 runs (14 atoms, 256 k-points): 15 to 49 s each on 16 vCPUs, summing to 2.1 min.", "Together these used 88 vCPU-minutes."]}}